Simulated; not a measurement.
{"formula": "Ti3TaNb4", "space_group": "Immm", "property": "relaxed structure and formation energy", "method": {"name": "r²SCAN", "program": "dft", "known_error": "On alloys and other crystals with few anions or none in our tests, it missed measured formation enthalpies by 0.05 eV per atom and volumes by 1.5% on average. Its competing phases and elements may have used any of our builds. Put on one zero, their energies agreed within 0.13 meV per atom in nine of ten, but about one magnetic run in fifty ended in another state."}, "notes": ["A learned potential took the relaxation's first steps, and DFT finished it. No distortion of lower symmetry was looked for, except any that an order of spins or orbitals brings, so the crystal may be unstable against one.", "The values with spin–orbit coupling rest on a further run, with no atom moved and the spins started along c. All the others leave it out.", "The hull is built from a list of measured and predicted phases of these elements, in the same method. Most of those were relaxed by a learned potential and then loosely by DFT, which in a few left the potential's cell as it was.", "In our tests the cohesive energies of 22 transition metals missed by 0.4 eV per atom on average, and a compound carries its elements' errors in proportion.", "The states at the Fermi level are averaged over about 0.1 eV.", "A label such as Ti1 counts that element's sites, in the structure's order.", "The formation energy is relative to ω-Ti (lower in r²SCAN than its usual form), bcc Ta and bcc Nb.", "Our list of phases has no other structure of this formula, so none was compared.", "r²SCAN can give a metal moments that are too large, or that the real one lacks, and can choose the wrong order."], "values": {"formation_energy_eV_per_atom": 0.042, "energy_above_hull_meV_per_atom": 44, "cohesive_energy_eV_per_atom": 5.93, "band_gap_eV": 0.0, "states_at_fermi_level_per_eV_per_atom": 1.38, "unenhanced_sommerfeld_coefficient_mJ_per_K2_per_mol_of_atoms": 3.26, "density_g_per_cm3": 8.15, "volume_Å3_per_atom": 17.73, "magnetic_order": "ferromagnetic", "kind_of_order_is_decided_in_this_method": true, "net_moment_μB_per_formula_unit": 2.68, "formation_energy_with_spin_orbit_eV_per_atom": 0.04, "band_gap_with_spin_orbit_eV": 0.0, "states_at_fermi_level_with_spin_orbit_per_eV_per_atom": 1.38, "dimensions_of_bonding": 3, "is_polar": false, "nearest_neighbours_Å": {"Nb–Nb": 2.75, "Ti–Ti": 2.8, "Ta–Nb": 2.85}, "neighbours": {"Ti1": "4 Ti at 2.80 Å, 6 Nb (4 at 2.91 and 2 at 3.35 Å) and 4 Ta at 3.28 Å", "Ti2": "3 Ti (2 at 2.80 and 1 at 3.27 Å), 9 Nb (4 at 2.85 to 2.87 and 5 at 3.27 to 3.28 Å) and 2 Ta at 2.87 Å", "Ta": "6 Nb (4 at 2.85 and 2 at 3.27 Å) and 8 Ti (4 at 2.87 and 4 at 3.28 Å)", "Nb1": "8 Nb (2 at 2.75, 2 at 2.87 and 4 at 3.28 Å), 5 Ti (2 at 2.85, 2 at 2.87 and 1 at 3.35 Å) and 1 Ta at 3.27 Å", "Nb2": "5 Nb (2 at 2.75, 2 at 2.87 and 1 at 3.43 Å), 2 Ta at 2.85 Å and 7 Ti (2 at 2.91, 1 at 3.27 and 4 at 3.28 Å)"}, "lowest_mixture_of_other_formulas": [{"formula": "Ta3Nb13", "space_group": "Amm2", "share_of_atoms": 0.588, "formation_energy_eV_per_atom": -0.003, "structure_is_from": "Alexandria"}, {"formula": "Ti", "share_of_atoms": 0.375}, {"formula": "Ta2Nb3", "space_group": "C2/m", "share_of_atoms": 0.037, "formation_energy_eV_per_atom": -0.005, "structure_is_by_analogy": true}], "energy_above_that_mixture_meV_per_atom": 44}, "structure": {"cell": {"a": 4.714, "b": 4.548, "c": 13.23}, "sites": [["Ti", "2a", 0, 0, 0], ["Ti", "4j", 0.5, 0, 0.3763], ["Ta", "2c", 0.5, 0.5, 0], ["Nb", "4i", 0, 0, 0.253], ["Nb", "4j", 0.5, 0, 0.1295]], "relaxed_in": "r²SCAN", "before_relaxation": {"source": "a calculated one from the Alexandria database", "space_group": "Immm", "cell": {"a": 4.648, "b": 4.661, "c": 13.123}, "sites": [["Ti", "2a", 0, 0, 0], ["Ti", "4j", 0.5, 0, 0.3771], ["Ta", "2c", 0.5, 0.5, 0], ["Nb", "4i", 0, 0, 0.2494], ["Nb", "4j", 0.5, 0, 0.129]]}}, "run_times": {"relaxation_and_ground_state": ["The learned potential PET-MAD, first guess at the structure, which DFT may not use (8 atoms): 9 s on 4 vCPUs (AMD EPYC).", "r²SCAN single point, 7 runs (8 atoms): from 19 s (240 k-points, light settings) to 46 s (240 k-points, spin-polarised, light settings) on 4 vCPUs (Intel Xeon), summing to 3.9 min.", "r²SCAN single point, 11 runs (spin-polarised): from 9 s (16 atoms, 120 k-points, light settings) to 2.7 min (32 atoms, 128 k-points, light settings) on 16 vCPUs, summing to 7.7 min.", "r²SCAN relaxation, 3 runs (spin-polarised): from 25 s (8 atoms, 256 k-points, 7 steps) to 57 s (16 atoms, 324 k-points, 5 steps) on 16 vCPUs, summing to 2.1 min.", "r²SCAN single point (16 atoms, 120 k-points, spin-polarised, light settings): 41 s on 16 vCPUs (AMD EPYC).", "r²SCAN single point with band energies (8 atoms, 648 k-points, bands at 249 k-points, spin-polarised): 38 s on 16 vCPUs (AMD EPYC).", "r²SCAN single point with density of states (8 atoms, 144 k-points, 1,152-point k-mesh for the density of states, spin-polarised): 19 s on 16 vCPUs (Intel Xeon).", "r²SCAN+SOC single point with density of states (8 atoms, 144 k-points, 1,152-point k-mesh for the density of states): 38 s on 16 vCPUs (AMD EPYC).", "Together these used 3.5 vCPU-hours."]}}